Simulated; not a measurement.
{"formula": "La5GeSi2", "space_group": "I4/mcm", "property": "a calculation that gave no result", "of": {"calculation": "the spins' linear response", "settings": {"transition": "Curie", "functional": "r2SCAN"}}, "method": {"name": "the spins' linear response, for the crystal as relaxed in r²SCAN", "program": "dft"}, "notes": ["The remaining notes are on the crystal's structure and ground state.", "r²SCAN can give a metal moments that are too large, or that the real one lacks, and can choose the wrong order."], "structure": {"cell": {"a": 8.045, "c": 14.108}, "sites": [["La", "4c", 0, 0, 0], ["La", "16l", 0.1784, 0.6784, 0.1463], ["Ge", "4a", 0, 0, 0.25], ["Si", "8h", 0.3885, 0.8885, 0]], "relaxed_in": "r²SCAN", "starting_structure": "a calculated one from the Alexandria database"}, "ground_state": {"method": "r²SCAN", "program": "dft", "energy_above_hull_meV_per_atom": 3, "magnetic_order": "ferromagnetic"}, "notes_on_the_results": {"notes": ["The calculation in r²SCAN gave no ordering temperature. The response couldn't be completed, as happens where a moment dies on the finer mesh or the state is unstable, so there are no values."]}, "run_times": {"this_calculation": ["r²SCAN single point (16 atoms, 32 k-points, spin-polarised, light settings): 29 s on 4 vCPUs (AMD EPYC).", "r²SCAN single point with exchange couplings, stopped by an error (16 atoms, 6×6×6 k-mesh, spin-polarised): 9.2 min on 16 vCPUs (AMD EPYC).", "Together these used 2.5 vCPU-hours."]}}